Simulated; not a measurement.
{"formula": "La3IrSn3Ge2", "space_group": "P-62m", "property": "Mössbauer parameters", "of": {"nucleus": "193Ir"}, "method": {"name": "r²SCAN", "program": "dft", "known_error": "These runs use's own PAW data, which differ from the ground state's."}, "notes": ["Spin–orbit coupling is left out, which can move the gradients at and beside Ir and Sn. In our tests it moved some heavy elements' by next to nothing, and Bi's in Bi₂Se₃ by over half."], "structure": {"cell": {"a": 7.735, "c": 4.378}, "sites": [["La", "3f", 0.4047, 0, 0], ["Ir", "1a", 0, 0, 0], ["Sn", "3g", 0.7658, 0, 0.5], ["Ge", "2d", "1/3", "2/3", 0.5]], "relaxed_in": "r²SCAN", "starting_structure": "a calculated one from the Alexandria database"}, "values": {"sites": {"Ir": {"isomer_shift_mm_per_s": -0.29, "quadrupole_splitting_mm_per_s": 0.91, "Vzz_1e21_V_per_m2": 5.91, "asymmetry": 0, "Vzz_axis": "along c"}}}, "ground_state": {"method": "r²SCAN", "program": "dft", "energy_above_hull_meV_per_atom": 98, "magnetic_order": "none"}, "notes_on_the_results": {"notes": ["The parameters are for atoms at rest. Velocities are for the γ ray of 73 keV. The splitting has the sign of eQVzz, for the ground level's tabulated quadrupole moment Q of +751 mb (Stone, IAEA, INDC(NDS)-0833, 2021).", "By Löwdin's projections in the DFT code, Ir's d orbitals hold 8.10 electrons, and dxy + dx²−y² − (dxz + dyz)/2 − dz² is +0.17, with z along the axis of Vzz. These counts move charge from anions to cations, so they compare only between sites with like neighbours, and to about 0.03 electron. A positive imbalance makes Vzz more positive, but uneven p orbitals, which aren't counted, often outweigh it.", "The isomer shift is against Ir metal, from the density at the nucleus by a straight line that is fitted to the measured shifts of 7 sites. So few sites make the known error itself unsure, and five of them are complex ions, which we calculated in salts of our own choice."]}, "run_times": {"this_property": ["r²SCAN single point with electric field gradients (9 atoms, 2,299 k-points): 3.3 min on 4 vCPUs (Intel Xeon).", "r²SCAN single point with electric field gradients on a coarser k-mesh as a check (9 atoms, 1,215 k-points): 2.4 min on 4 vCPUs (Intel Xeon).", "r²SCAN single point (9 atoms, 539 k-points): 42 s on 4 vCPUs (AMD EPYC).", "Together these used 25 vCPU-minutes."]}}